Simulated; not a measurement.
{"property": "XPS core-level shifts at a defect", "host": "Hf₀.₅Zr₀.₅O₂ in hafnia's polar orthorhombic form, with Hf and Zr in alternate (001) planes", "formula": "HfZrO4", "space_group": "Pc", "defect": "a vacancy of O next to an interstitial H", "symbol": "v_O–H_i(-3)", "charge": -3, "series": ["Core-level shifts of the host's atoms around an interstitial guest next to a vacancy of O in Hf₀.₅Zr₀.₅O₂ in hafnia's polar orthorhombic form, with Hf and Zr in alternate (001) planes"], "method": "Every value is calculated by DFT, and not measured, in the plane-wave PAW program VASP 6.6.1. The cell has 144 sites, on a lattice from r²SCAN in our DFT code, with one mean-value k-point, a cutoff of 410 eV and the PAW files H, Hf_sv_GW, O and Zr_sv. The start is the lowest state of this charge in an earlier search of many sites, shapes and spins, in r²SCAN and HSE06. Its relaxation is in the meta-GGA r²SCAN, as a closed shell. That state's bonds, charges and core levels are used to choose at most three atoms, within 5.5 Å of the defect. On that structure, r²SCAN, the screened hybrid HSE06 and the GGA PBEsol give each one's binding energy as the difference of two total energies (ΔSCF), without and with a whole core hole. Its electron leaves the cell, the valence electrons relax, and the atoms and the other core electrons are held. The hole has no spin, and there is no spin–orbit coupling. Such an energy holds a constant of the PAW file, so only its shift is given, from a reference in the same supercell. Our own code aligns each cell with the perfect one by its far atoms' core levels, and takes out the potential of a charged defect's images, as Kumagai and Oba's point charges (Phys. Rev. B 89, 195205) in the crystal's calculated static permittivity. Bader charges are from critic2, with the smooth valence density summed in the whole density's basins, so they can differ from all-electron ones. The warm-ups start from neutral atoms' density, which in a charged cell draws a harmless warning from VASP's mixer (BRMIX).", "definitions": "A positive shift is to a higher binding energy. It's that between two peaks of one sample, with one Fermi level, in the limit of few defects. A defect that moves the Fermi level also moves all the peaks together, which isn't counted. A charged defect's own potential is counted, with no screening by free carriers or by a nearby defect of the other sign. The initial-state part is from the Kohn–Sham core level in the ground state, and the screening part is the rest, which is negative where the electrons screen the hole better than at the reference. The final state is the one that an SCF with a closed shell reached, and there are no satellites, widths or intensities. Few atoms lie beside a dilute defect, so a shift doesn't show that its peak could be seen. A small v is a vacancy.", "lab_check": "This method missed its lab check, whose mark was a mean miss of 25%. On 36 shifts of a host's atom with one or two known bonds changed, r²SCAN's mean miss was 0.63 eV, or 56% of the measured shifts' mean size (59% in HSE06 and 52% in PBEsol). Of the 34 that were measured at 0.3 eV or more, it gave 33 the right sign and 1 almost no shift, but it gave the smaller shift of Si–H in silicon the wrong sign. All are lines of O, C, Si, Ge or As, so no metal's line was checked, and none was measured at a lone defect in a bulk crystal. They are of the same bond at a surface, at an interface or in a film, where its strain, screening and charge differ. Our shift was too large in 13 of the 14 where our defect was charged (mostly O–H), and too small in 15 of the 22 where it was neutral. On 6 shifts between two forms of a guest, mostly in heavily doped or implanted samples, r²SCAN's mean miss was 2.55 eV (89%), with every sign right. Most of that miss is from two shifts in SiO₂ between forms of opposite charge, which it made about 2.5 times too large.", "known_error": "In our tests in r²SCAN, a cell about twice as large moved 35 shifts at 16 charged defects by a mean 0.02 eV (1.5% of their mean size) and at most 0.08, and 12 shifts at 6 neutral ones by a mean 0.04 eV (6%) and at most 0.15, at a deep defect in silicon. A cutoff of 600 eV with harder PAW files for the light elements moved 20 shifts by a mean 0.01 eV (0.7%). Like atoms' core levels in the perfect cells differ by up to 0.04 eV, and mostly by under 0.01, so a shift of under 0.1 eV means little. Searching 61 defects again, with three times the random moves, found a lower state at 7 of their 183 stable charges (4%).", "notes": ["H has no core level.", "In our tests on a few gas molecules, this PAW file for Hf, with its frozen core, made Hf 4f shifts from the HfO₂ molecule's line about 0.3 eV (19%) larger than all-electron ΔSCF's in PySCF."], "lines": [{"line": "Zr 3d", "atom": "Zr3", "which": "the Zr whose bonds the defect changes most, or one of several such, which is on or near a site of its own, 2.0 Å from the nearest part of the defect", "neighbours_in_r²SCAN": "1 H at 2.13 Å and 6 O at 2.14 to 2.85 Å", "Bader_charge_in_r²SCAN_e": 1.71, "against": "the line of Zr in the perfect crystal", "note": "With the hole the far atoms feel only part of the charge that they do of a hole in the perfect crystal (69% in r²SCAN and 74% in PBEsol). So some charge may have fallen towards that hole, or another final state may lie close by, and this shift is less sure.", "shift_eV": {"r²SCAN": -3.08, "HSE06": -3.38, "PBEsol": -2.71}, "agreement_between_methods": "The three methods agree on the sign. They span 0.67 eV, or 22% of their mean size.", "parts_in_r²SCAN_eV": {"initial_state": -1.89, "screening": -1.19}, "alignment_and_images_included_in_r²SCAN_eV": -0.4, "reference_sites_in_r²SCAN": [{"neighbours": "7 O at 2.04 to 2.26 Å", "Bader_charge_e": 2.67}]}, {"line": "O 1s", "atom": "O18", "which": "the O whose bonds the defect changes most, or one of several such, which is on or near a site of its own, 4.0 Å from the nearest part of the defect", "neighbours_in_r²SCAN": "2 Hf at 2.05 to 2.14 Å and 2 Zr at 2.05 to 2.85 Å", "Bader_charge_in_r²SCAN_e": -1.3, "against": "the line of O on the same kind of site in the perfect crystal", "shift_eV": {"r²SCAN": -0.79, "HSE06": -0.83, "PBEsol": -0.76}, "shift_from_the_mean_line_of_all_its_sites_eV": {"r²SCAN": -0.57, "HSE06": -0.6, "PBEsol": -0.54}, "agreement_between_methods": "The three methods agree on the sign. They span 0.07 eV, or 9% of their mean size.", "parts_in_r²SCAN_eV": {"initial_state": -0.78, "screening": -0.01}, "alignment_and_images_included_in_r²SCAN_eV": -0.38, "reference_sites_in_r²SCAN": [{"is_this_atom's": true, "share": 0.25, "neighbours": "2 Hf at 2.12 to 2.24 Å and 2 Zr at 2.15 to 2.26 Å", "Bader_charge_e": -1.34, "shift_from_the_mean_eV": 0.21}, {"share": 0.25, "neighbours": "2 Hf at 2.13 to 2.25 Å and 2 Zr at 2.13 to 2.26 Å", "Bader_charge_e": -1.34, "shift_from_the_mean_eV": 0.23}, {"share": 0.25, "neighbours": "2 Hf at 2.04 to 2.13 Å and 1 Zr at 2.17 Å", "Bader_charge_e": -1.32, "shift_from_the_mean_eV": -0.22}, {"share": 0.25, "neighbours": "2 Zr at 2.04 to 2.16 Å and 1 Hf at 2.13 Å", "Bader_charge_e": -1.32, "shift_from_the_mean_eV": -0.22}]}, {"line": "Hf 4f", "atom": "Hf4", "which": "the Hf whose bonds the defect changes most, or one of several such, which is on or near a site of its own, 2.0 Å from the nearest part of the defect", "neighbours_in_r²SCAN": "1 H at 2.04 Å and 6 O at 2.04 to 2.22 Å", "Bader_charge_in_r²SCAN_e": 2.58, "against": "the line of Hf in the perfect crystal", "note": "With the hole the lowest empty level lies only 0.17 eV in r²SCAN and 0.14 eV in PBEsol above the highest filled one, at this k-point, and the far atoms feel only part of the charge that they do of a hole in the perfect crystal (63% in r²SCAN, 56% in HSE06 and 59% in PBEsol). So some charge may have fallen towards that hole, or another final state may lie close by, and this shift is less sure.", "shift_eV": {"r²SCAN": -0.75, "HSE06": -0.72, "PBEsol": -0.68}, "agreement_between_methods": "The three methods agree on the sign. They span 0.07 eV, or 10% of their mean size.", "parts_in_r²SCAN_eV": {"initial_state": -0.28, "screening": -0.47}, "alignment_and_images_included_in_r²SCAN_eV": -0.4, "reference_sites_in_r²SCAN": [{"neighbours": "7 O at 2.04 to 2.25 Å", "Bader_charge_e": 2.66}]}], "structure_in_r²SCAN": {"shape": "One H lies between the sites, with 2 Zr at 1.97 to 2.13 Å and 1 Hf at 2.04 Å. A 3-fold site of O is empty, 0.45 Å from the H. Of the host's other atoms, these have drawn together: Zr–Zr from 3.76 to 3.09 Å and O–Zr from 3.45 to 2.69 Å. The empty site of O is of kind 4 of 4, which has 2 Zr at 2.04 to 2.16 Å and 1 Hf at 2.13 Å in the perfect crystal.", "largest_force_eV_per_Å": 0.03, "triplet_above_the_closed_shell_at_this_structure_and_k_point_eV": 0.7, "nearest_and_most_shifted_atoms": {"columns": "atom, x, y and z (Å from the defect's middle), Bader charge (e), and initial-state shift (eV; Hf 4f, O 1s and Zr 3d) from its own site in the perfect crystal, or for one of the defect's own atoms from its reference", "rows": ["H1 0.099 0.083 -0.185 -0.65 –", "Zr2 -0.728 1.332 1.097 +1.89 -1.80", "Zr3 1.490 -0.817 1.151 +1.71 -1.89", "Hf4 -0.601 -1.101 -1.691 +2.58 -0.28", "O5 0.632 -2.277 -0.350 -1.37 -0.35", "O6 1.098 -0.042 -2.433 -1.33 -0.34", "O7 -2.613 0.583 0.185 -1.35 -0.34", "O8 0.681 2.617 -0.365 -1.35 -0.49", "O9 2.685 0.502 -0.038 -1.35 -0.67", "O10 -1.504 0.604 -2.365 -1.33 -0.33", "O11 -1.994 -2.045 -0.403 -1.36 -0.26", "Hf12 2.026 1.601 -1.641 +2.63 -0.44", "O13 -1.439 0.707 3.018 -1.34 -0.27", "O14 0.489 -2.577 2.238 -1.35 -0.56", "Hf15 -0.601 -1.100 3.434 +2.39 -0.97", "Zr16 -0.919 -3.349 0.915 +2.63 -0.38", "O17 -2.052 3.044 -0.405 -1.34 -0.77", "O18 3.402 -2.197 -0.443 -1.30 -0.78", "O19 -2.193 3.010 2.221 -1.33 -0.57", "O20 3.120 -2.061 2.163 -1.34 -0.69"]}, "primitive_cell_Å": ["0.0000 5.0511 0.0000", "-0.0077 0.0000 5.0781", "5.2654 0.0000 -0.0080"], "supercell_matrix": [[-2, 1, -1], [1, -2, -1], [-1, -2, 1]], "nearest_image_Å": 12.5}, "run_times": ["r²SCAN relaxation in VASP, with core levels and a triplet's single point (144 atoms): 1,038 s on 16 vCPUs (AMD EPYC).", "r²SCAN relaxation of the perfect cell in VASP, with core levels (144 atoms): 748 s on 16 vCPUs (AMD EPYC).", "r²SCAN single point in VASP, and its Bader charges in critic2, 2 runs (144 atoms): 243 to 270 s each on 16 vCPUs (AMD EPYC, Intel Xeon).", "r²SCAN single points without a core hole and with each, in VASP, from a semilocal warm-up, 4 runs (144 atoms): 438 to 1,071 s each on 16 vCPUs (AMD EPYC, Intel Xeon).", "HSE06 single point without a core hole, in VASP, from a semilocal warm-up, 2 runs (144 atoms): 1,276 to 1,598 s each on 16 vCPUs (AMD EPYC).", "HSE06 single point with a core hole, in VASP, from a semilocal warm-up, 9 runs (144 atoms): 953 to 12,464 s each on 16 vCPUs (AMD EPYC, Intel Xeon).", "PBEsol single points without a core hole and with each, in VASP, from a semilocal warm-up, 4 runs (144 atoms): 208 to 1,053 s each on 16 vCPUs (AMD EPYC).", "PBEsol single point without a core hole, in VASP, from a semilocal warm-up (144 atoms): 122 s on 16 vCPUs (AMD EPYC)."]}